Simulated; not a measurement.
{"formula": "Zr4RhN2", "space_group": "Cmcm", "property": "relaxed structure and formation energy", "method": {"name": "r²SCAN", "program": "dft", "known_error": "On compounds other than oxides and halides in our tests, it missed measured formation enthalpies by 0.06 eV per atom and volumes by 1.6% on average. Its competing phases and elements may have used any of our builds. Put on one zero, their energies agreed within 0.13 meV per atom in nine of ten, but about one magnetic run in fifty ended in another state."}, "notes": ["A learned potential took the relaxation's first steps, and DFT finished it. No distortion of lower symmetry was looked for, except any that an order of spins or orbitals brings, so the crystal may be unstable against one.", "The hull is built from a list of measured and predicted phases of these elements, in the same method. Most of those were relaxed by a learned potential and then loosely by DFT, which in a few left the potential's cell as it was.", "In our tests the cohesive energies of 22 transition metals missed by 0.4 eV per atom on average, and a compound carries its elements' errors in proportion.", "The states at the Fermi level are averaged over about 0.1 eV.", "A label such as Zr1 counts that element's sites, in the structure's order.", "The formation energy is relative to ω-Zr (lower in r²SCAN than its usual form), fcc Rh and N₂ molecules.", "Our list of phases has no other structure of this formula, so none was compared."], "structure": {"cell": {"a": 3.302, "b": 11.126, "c": 11.832}, "sites": [["Zr", "4a", 0, 0, 0], ["Zr", "4c", 0, 0.4276, 0.25], ["Zr", "8f", 0, 0.2663, 0.6077], ["Rh", "4c", 0, 0.1104, 0.25], ["N", "8f", 0, 0.3671, 0.0593]], "relaxed_in": "r²SCAN", "before_relaxation": {"source": "a calculated one from the Alexandria database", "space_group": "Cmcm", "cell": {"a": 3.334, "b": 11.171, "c": 11.888}, "sites": [["Zr", "4a", 0, 0, 0], ["Zr", "4c", 0, 0.4266, 0.25], ["Zr", "8f", 0, 0.2666, 0.6073], ["Rh", "4c", 0, 0.1092, 0.25], ["N", "8f", 0, 0.3668, 0.0598]]}}, "values": {"formation_energy_eV_per_atom": -1.396, "energy_above_hull_meV_per_atom": 15, "cohesive_energy_eV_per_atom": 6.79, "band_gap_eV": 0.0, "states_at_fermi_level_per_eV_per_atom": 0.45, "unenhanced_sommerfeld_coefficient_mJ_per_K2_per_mol_of_atoms": 1.05, "density_g_per_cm3": 7.58, "volume_Å3_per_atom": 15.53, "magnetic_order": "none", "dimensions_of_bonding": 3, "is_polar": false, "nearest_neighbours_Å": {"Zr–N": 2.27, "Zr–Rh": 2.62}, "neighbours": {"Zr1": "4 N at 2.32 Å, 2 Rh at 3.20 Å and 12 Zr at 3.23 to 3.48 Å", "Zr2": "2 N at 2.35 Å (147° apart), 2 Rh at 2.62 Å and 10 Zr (4 at 3.20, 2 at 3.30 and 4 at 3.48 Å)", "Zr3": "3 N (1 at 2.27 and 2 at 2.29 Å), 2 Rh at 2.73 Å and 10 Zr at 3.06 to 3.37 Å", "Rh": "8 Zr (2 at 2.62, 4 at 2.73 and 2 at 3.20 Å)", "N": "6 Zr at 2.27 to 2.35 Å [NZr₆ octahedron, angles 84 to 96°]"}, "shortest_distances_of_other_pairs_Å": {"Rh–Rh": 3.3}, "lowest_mixture_of_other_formulas": [{"formula": "Zr3RhN", "space_group": "Cmcm", "share_of_atoms": 0.714, "formation_energy_eV_per_atom": -1.195, "structure_is_from": "Alexandria"}, {"formula": "ZrN", "space_group": "P6_3/mmc", "share_of_atoms": 0.286, "formation_energy_eV_per_atom": -1.953, "structure_is_from": "our own calculations"}], "energy_above_that_mixture_meV_per_atom": 15}, "notes_on_the_results": {"notes": ["Through its 4 N, Zr1 shares edges with 4 Zr, and corners with 12 Zr (Zr–N–Zr 93 to 177°). Through its 2 N, Zr2 shares corners with 10 Zr (Zr–N–Zr 87 to 167°). Through its 3 N, Zr3 shares edges with 3 Zr, and corners with 9 Zr (Zr–N–Zr 87 to 177°). That count leaves out Rh.", "The ZrN in the mixture lies 16 meV per atom below a measured form, which is in space group Fm-3m (COD 1538058).", "No lower state came from starting with parallel or opposed spins."]}, "run_times": {"relaxation_and_ground_state": ["The learned potential PET-MAD, first guess at the structure, which DFT may not use (14 atoms): 16 s on 4 vCPUs (AMD EPYC).", "r²SCAN single point, 3 runs (14 atoms): from 14 s (225 k-points, light settings) to 16 s (192 k-points, light settings) on 4 vCPUs (AMD EPYC), summing to 46 s.", "r²SCAN single point, 9 runs: from 10 s (14 atoms, 225 k-points, spin-polarised, light settings) to 33 s (28 atoms, 96 k-points, spin-polarised, light settings) on 16 vCPUs (AMD EPYC), summing to 2.8 min.", "r²SCAN relaxation (14 atoms, 192 k-points, 6 steps): 14 s on 16 vCPUs (AMD EPYC).", "r²SCAN single point with band energies (14 atoms, 192 k-points, bands at 206 k-points): 17 s on 16 vCPUs (AMD EPYC).", "Together these used 58 vCPU-minutes."]}}